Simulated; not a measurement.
{"material": "amorphous Fe₇₀Hf₂₀W₁₀", "nominal_atomic_percent": {"Fe": 70.0, "Hf": 20.0, "W": 10.0}, "how_its_cells_were_made": "The learned potential PET-OMat-S 1.0 cooled 4 melts of about 100 atoms (starting temperature 1800 to 2300 K) at 14 to 18 K/ps, with its pressure corrected to DFT's, to 45% of their starting temperature, and then to 300 K in a few ps. VASP, in r²SCAN at one k-point, with collinear spin from a ferromagnetic start, then relaxed each glass's atoms and volume at 0 K. So fast a quench leaves more disorder than a real glass has, and the composition may really crystallise or unmix.", "cell": "Number 4 of 4. One cell's values scatter about the glass's.", "atoms_in_the_cell": {"Fe": 70, "Hf": 20, "W": 10}, "structure": {"method": "A learned potential's quench, relaxed in r²SCAN by VASP.", "cubic_cell_side_angstrom": 11.202, "positions_angstrom": {"Fe": [[9.74, 8.42, 5.05], [0.84, 2.48, 8.84], [5.88, 9.43, 9.98], [2.43, 8.3, 0.84], [2.91, 3.62, 9.83], [1.12, 10.03, 10.87], [3.2, 6.36, 4.61], [4.18, 7.61, 10.6], [8.45, 5.37, 1.06], [10.9, 5.64, 0.74], [3.81, 10.59, 8.01], [5.37, 8.27, 3.77], [2.75, 11.02, 5.79], [10.61, 4.13, 4.4], [6.33, 2.82, 5.47], [2.06, 8.51, 8.91], [4.96, 9.8, 5.74], [5.25, 2.82, 10.88], [0.48, 2.22, 3.46], [1.52, 6.28, 7.26], [9.41, 2.01, 2.98], [2.92, 1.67, 7.64], [6.13, 4.88, 1.44], [7.02, 7.01, 2.42], [7.68, 6.95, 4.69], [2.17, 5.73, 0.25], [1.41, 6.79, 2.35], [4.69, 5.2, 10.74], [4.56, 8.37, 8.17], [9.15, 7.64, 0.8], [2.75, 10.53, 1.53], [7.33, 9.37, 0.86], [9.66, 1.62, 0.09], [9.85, 9.97, 0.26], [4.92, 1.09, 6.5], [5.66, 7.56, 6.09], [6.48, 10.17, 7.61], [10.44, 6.33, 8.13], [3.5, 3.7, 0.93], [0.05, 8.37, 7.17], [10.12, 3.86, 1.93], [6.42, 5.3, 6.21], [5.43, 5.68, 4.15], [7.02, 4.63, 10.31], [8.4, 0.17, 1.64], [5.37, 0.79, 9.17], [8.25, 8.57, 9.82], [2.35, 4.01, 7.6], [1.55, 0.01, 3.65], [4.88, 9.07, 1.45], [9.41, 5.68, 5.77], [0.73, 4.99, 9.5], [7.45, 9.26, 5.27], [3.59, 9.87, 10.41], [7.37, 2.42, 9.7], [7.12, 1.49, 3.39], [11.04, 0.55, 9.8], [9.59, 1.94, 8.35], [10.4, 9.48, 9.08], [1.64, 4.33, 5.48], [8.59, 8.75, 2.94], [2.68, 2.02, 4.58], [8.84, 6.28, 9.91], [6.99, 0.3, 5.44], [7.2, 1.45, 7.57], [6.78, 10.25, 3.13], [2.71, 1.7, 2.07], [0.63, 9.81, 5.35], [4.01, 5.94, 6.76], [1.29, 10.66, 8.06]], "Hf": [[5.14, 3.54, 8.26], [0.21, 7.56, 10.44], [9.68, 10.97, 4.02], [8.94, 2.33, 5.68], [7.82, 4.4, 3.7], [0.56, 1.41, 6.11], [4.14, 6.51, 1.98], [4.48, 0.17, 3.71], [0.89, 3.14, 0.36], [0.16, 8.97, 2.37], [0.67, 6.91, 4.9], [9.36, 10.64, 7.01], [5.49, 0.37, 0.79], [8.13, 4.39, 7.86], [2.73, 1.05, 10.41], [1.97, 4.38, 2.97], [4.97, 3.11, 2.93], [7.59, 2.75, 1.08], [8.02, 11.18, 9.89], [8.22, 7.65, 7.3]], "W": [[6.58, 7.06, 11.19], [9.65, 3.89, 10.23], [4.07, 3.74, 5.57], [2.7, 8.55, 6.4], [5.99, 6.44, 8.68], [9.81, 6.37, 3.03], [2.81, 8.88, 3.74], [3.14, 6.05, 9.05], [10.91, 4.1, 7.16], [0.29, 0.58, 1.47]]}}, "density": {"method": "The volume that VASP's r²SCAN gave after the learned potential's quench.", "known_error": "Against 31 measured amorphous metals it was 3% high on average, and its root-mean-square error in a change was 9%.", "g_per_cm3": 11.0}}